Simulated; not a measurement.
{"formula": "Rb2AgVBr6", "space_group": "C2/m", "property": "band gap", "method": {"name": "HSE06, without phonons or spin–orbit coupling", "program": "dft", "known_error": "In our tests on 44 magnetic insulators of 3d metals, HSE06 missed the measured gap, mostly an edge of absorption, by 0.7 eV on average, and was usually too wide."}, "notes": ["Whether the gap is direct is judged in the zone of the magnetic cell, which is twice as large as the crystal's primitive cell and folds its bands.", "HSE06 can hold up moments and open a false gap in a compound that is really a metal, as many with one d electron or a mixed valence are.", "The remaining notes are on the crystal's structure and ground state.", "r²SCAN+U+rVV10 can choose the wrong magnetic order, or give one to a crystal that really has none.", "With a U, an order of the d orbitals can distort a crystal far more than it really does."], "caution": "The crystal's structure or ground state is in some doubt; see the notes after the results.", "structure": {"cell": {"a": 12.519, "b": 7.359, "c": 6.788, "beta": 99.75}, "sites": [["Rb", "4i", 0.3316, 0, 0.2529], ["Ag", "2a", 0, 0, 0], ["V", "2c", 0, 0, 0.5], ["Br", "4i", 0.1681, 0, 0.783], ["Br", "8j", 0.0869, 0.246, 0.3133]], "relaxed_in": "r²SCAN+U+rVV10 (U = 1 eV on V)", "starting_structure": "a calculated one, made by putting other elements into a structure from the Materials Project or the Crystallography Open Database and relaxing it with the learned potential PET-OMat"}, "values": {"band_gap_eV": 2.08, "gap_type": "direct", "least_direct_gap_eV": 2.08, "sizes_of_the_largest_moments_within_atomic_spheres_μB": {"V": 1.85}}, "ground_state": {"method": "r²SCAN+U+rVV10", "program": "dft", "energy_above_hull_meV_per_atom": 12, "band_gap_eV": 0.9, "magnetic_order": "antiferromagnetic", "kind_of_order_is_decided_in_this_method": false}, "notes_on_the_results": {"notes": ["The remaining notes are on the crystal's structure and ground state.", "The crystal's relaxation began in space group P-3m1 with 10 atoms in the primitive cell, and didn't keep that symmetry.", "The magnetic order is undecided, since the lowest states are too close to rank with confidence."]}, "run_times": {"this_property": ["HSE06 single point with band energies (20 atoms, 16 k-points, bands at 5 k-points, spin-polarised): 1.8 min on 32 vCPUs (Intel Xeon)."]}}